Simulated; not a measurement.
{"formula": "Cs2Rb2ZnAs2", "space_group": "R-3m", "property": "lattice thermal conductivity", "of": {"temperature_K": 300}, "method": {"name": "the phonons' Boltzmann equation with three-phonon, four-phonon and isotope scattering, and wave-like tunnelling between branches, on forces from r²SCAN+rVV10", "program": "The DFT code, phono3py 4.13 and FourPhonon 1.3, with our own scripts for the force constants", "known_error": "In our test of r²SCAN near 300 K on 7 crystals with such strongly damped phonons, it was typically a factor of 1.4 from the measured value, and mostly too low."}, "notes": ["The crystal is taken as perfectly ordered, and any mixing of its elements on one kind of site, as in a solid solution, would usually lower the conductivity, and greatly if their masses differ widely.", "The conductivity is a mean over directions, for the perfect lattice as it is at 0 K, whether or not that survives to this temperature.", "The force constants were fitted to the forces in 114 randomly displaced supercells, with Born charges found by perturbation theory with r²SCAN.", "The strongest bonds set the cubic forces' share, which says little of a loosely held atom.", "The carriers' medians are weighted by the heat that each mode carries, and that of the free path needn't be the product of the other two. These medians follow whichever modes still carry the heat, so more scattering can raise them.", "Branches are counted from the lowest at each wavevector.", "The phonons' mesh has 1,521 wavevectors, and a listed mode's share of the heat is that of all its equivalent wavevectors together. The modes nearest Γ also stand for the longer waves that the mesh misses, so their shares, and those of the lowest frequencies, depend on the mesh.", "Tunnelling between branches is in the conductivity, and is left out of the shares of the heat and of the medians.", "Wavevectors q are in the reciprocal axes of the conventional cell."], "caution": "Some of these results are doubtful; see the notes after them.", "values": {"conductivity_W_per_m_K": 0.71, "conductivity_by_axis_W_per_m_K": {"a": 0.78, "b": 0.78, "c": 0.57}, "isotopically_pure_conductivity_W_per_m_K": 0.71, "conductivity_in_100_nm_grains_W_per_m_K": 0.57, "conductivity_by_axis_within_one_100_nm_grain_W_per_m_K": {"a": 0.63, "b": 0.63, "c": 0.46}, "frequency_below_which_heat_is_carried_in_100_nm_grains_cm-1": {"50%": 28, "90%": 64}, "percent_of_heat_by_the_lowest_three_branches_in_100_nm_grains": 60, "lattice_thermal_diffusivity_mm2_per_s": 0.74, "isochoric_heat_capacity_MJ_per_m3_K": 0.96, "heat_carriers": {"median_free_path_nm": 11, "median_speed_km_per_s": 1.3, "median_lifetime_ps": 7.4, "percent_of_heat_capacity_that_carries_half_the_heat": 1.6}, "frequency_below_which_heat_is_carried_cm-1": {"50%": 24, "90%": 58}, "percent_of_heat_by_frequency_cm-1": {"0 to 10": 11, "10 to 20": 33, "20 to 30": 20, "30 to 40": 14, "40 to 50": 8, "50 to 60": 5, "60 to 70": 3, "70 to 80": 3, "over 80": 3}, "percent_of_heat_by_branch": {"1": 22, "2": 25, "3": 21, "4": 8, "5": 7, "6": 3, "7 to 21": 15}, "modes_that_carry_the_most_heat": [{"branch": 3, "at": "q = (1/13, 0, 0)", "equivalent_wavevectors": 6, "frequency_cm-1": 13, "speed_km_per_s": 2.5, "lifetime_ps": 50, "percent_of_heat": 5.4}, {"branch": 2, "at": "q = (1/13, 0, 0)", "equivalent_wavevectors": 6, "frequency_cm-1": 7, "speed_km_per_s": 1.4, "lifetime_ps": 110, "percent_of_heat": 3.6}, {"branch": 3, "at": "q = (0, 1/13, 1/3)", "equivalent_wavevectors": 6, "frequency_cm-1": 15, "speed_km_per_s": 2.4, "lifetime_ps": 25, "percent_of_heat": 2.0}, {"branch": 2, "at": "q = (1/13, 1/13, 1/3)", "equivalent_wavevectors": 12, "frequency_cm-1": 13, "speed_km_per_s": 1.9, "lifetime_ps": 24, "percent_of_heat": 2.0}, {"branch": 1, "at": "q = (1/13, 0, 1/3)", "equivalent_wavevectors": 6, "frequency_cm-1": 8, "speed_km_per_s": 1.2, "lifetime_ps": 84, "percent_of_heat": 1.8}, {"branch": 3, "at": "q = (1/13, 0, 1/3)", "equivalent_wavevectors": 6, "frequency_cm-1": 15, "speed_km_per_s": 2.4, "lifetime_ps": 21, "percent_of_heat": 1.7}, {"branch": 3, "at": "q = (0, 0, 1/3)", "equivalent_wavevectors": 2, "frequency_cm-1": 12, "speed_km_per_s": 3.0, "lifetime_ps": 37, "percent_of_heat": 1.6}, {"branch": 2, "at": "q = (1/13, 0, 1/3)", "equivalent_wavevectors": 6, "frequency_cm-1": 10, "speed_km_per_s": 1.6, "lifetime_ps": 42, "percent_of_heat": 1.6}], "heat_capacity_weighted_anharmonic_linewidth_percent_of_frequency": 4.4, "cubic_forces_at_classical_thermal_displacements_percent_of_harmonic": 28, "four_phonon_percent_of_heat_carrying_phonons_scattering": 14, "tunnelling_percent_of_conductivity": 11}, "structure": {"cell": {"a": 5.998, "c": 28.528}, "sites": [["Cs", "6c", 0, 0, 0.207], ["Rb", "6c", 0, 0, 0.3761], ["Zn", "3a", 0, 0, 0], ["As", "6c", 0, 0, 0.08]], "relaxed_in": "r²SCAN+rVV10", "starting_structure": "a calculated one from the Open Quantum Materials Database"}, "ground_state": {"method": "r²SCAN+rVV10", "program": "dft", "energy_above_hull_meV_per_atom": 2, "magnetic_order": "none"}, "notes_on_the_results": {"notes": ["The conductivity would be 22% higher without four-phonon scattering, and 2% lower in the relaxation-time approximation.", "Our own correction for the longest sound waves, which phono3py's mesh samples poorly, gives 9% of the conductivity.", "The grains' walls are taken to scatter every phonon. The conductivity in grains includes 0.08 W/(m K) of tunnelling, which was calculated again with the walls' scattering added to the modes' widths. The values by axis within one grain include tunnelling.", "Tunnelling isn't calculated again for the mean values without four-phonon scattering and with one isotope of each element, but is held at 0.08 W/(m K).", "By the fitted force constants, the lowest optical mode at Γ is 27 cm⁻¹, moving the atoms mostly perpendicular to c, with 44% of its kinetic energy on Cs, 37% on As and 18% on Rb; and the lowest mode of the waves that double the cell, at q = (0, 0, 3/2), is 14 cm⁻¹, moving the atoms mostly perpendicular to c, with 55% of its kinetic energy on Cs, 31% on As and 14% on Rb. Under 40 cm⁻¹ the fit can be off by tens of cm⁻¹, and can hide a weak instability. A mode can be low because its atoms are heavy, so these shares needn't show which atom is held most loosely.", "At 300 K its phonons are strongly damped. Heat then also shifts their frequencies, which is left out, and can change the value by a third or more.", "A separate calculation of its harmonic spectrum, by frozen waves, found no imaginary mode at its own wavevectors.", "The remaining notes are on the crystal's structure and ground state.", "At its size, the gap in r²SCAN+rVV10 is typically 20 to 40% too narrow, by our tests, and can be under half the real one."]}, "run_times": {"this_property": ["Drawing of randomly displaced supercells: 1 s on 4 vCPUs (AMD EPYC).", "r²SCAN+rVV10 single point, 92 runs: from 5 s to 28 s (both of those: 28 atoms, 2×2×2 k-mesh) on 16 vCPUs, summing to 20 min.", "r²SCAN+rVV10 single point, 26 runs: from 22 s (21 atoms, 2×2×2 k-mesh) to 45 s (21 atoms, 9 k-points) on 4 vCPUs (Intel Xeon), summing to 13 min.", "r²SCAN DFPT permittivity and Born charges with their ground state (7 atoms, 108 k-points, further k-points of its own for the field's response): 30 s on 16 vCPUs (Intel Xeon).", "phono3py and FourPhonon, phonon Boltzmann transport with three-phonon scattering and randomly sampled four-phonon processes, after a fit of force constants to given forces (7 atoms, 1,521 three-phonon q-points): 3.6 min on 16 vCPUs (AMD EPYC).", "Together these used 7.4 vCPU-hours."]}}